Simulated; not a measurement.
{"formula": "Hf4Mn3Ni", "space_group": "P2/m", "property": "altermagnetism and spin splitting", "method": {"name": "r²SCAN", "program": "dft", "known_error": "Its classing of a given order agreed with a second analysis for all 137 antiferromagnets in our tests, so it is as sure as the calculated order and structure."}, "notes": ["These values belong to the calculated collinear order, which may well not be the real one, and another order would have others.", "The values leave out spin–orbit coupling.", "The remaining notes are on the crystal's structure and ground state.", "r²SCAN can give a metal moments that are too large, or that the real one lacks, and can choose the wrong order.", "r²SCAN's large moments on Mn made several metals' volumes over 5% too large in our tests."], "caution": "The crystal's structure or ground state is in some doubt; see the notes after the results.", "structure": {"cell": {"a": 4.77, "b": 3.106, "c": 9.435, "beta": 97.51}, "sites": [["Hf", "1a", 0, 0, 0], ["Hf", "1c", 0, 0, 0.5], ["Hf", "2m", 0.468, 0, 0.2617], ["Mn", "1e", 0.5, 0.5, 0], ["Mn", "2n", 0.0616, 0.5, 0.7605], ["Ni", "1h", 0.5, 0.5, 0.5]], "relaxed_in": "r²SCAN", "starting_structure": "a calculated one from the Alexandria database"}, "values": {"is_altermagnet": false, "largest_spin_moment_within_a_sphere_μB": 3.44}, "ground_state": {"method": "r²SCAN", "program": "dft", "energy_above_hull_meV_per_atom": 138, "magnetic_order": "antiferromagnetic"}, "notes_on_the_results": {"notes": ["In the calculated order, spins are parallel out to 3.39 Å, and opposed in all of the Mn2–Ni pairs at 3.43 Å and in all of the Mn1–Mn2 pairs at 3.72 Å. An element's sites are numbered as they come in the structure. The real crystal's pattern can be another.", "It isn't an altermagnet, since a translation takes one spin's atoms to the other's, which makes the two spins' bands the same at every k-point. None of the orders that were searched is one.", "The remaining notes are on the crystal's structure and ground state.", "The crystal's relaxation began in space group Pmmm with 8 atoms in the primitive cell, and didn't keep that symmetry.", "Against the structure on which the magnetic orders were first compared, the lowest one's relaxation strains the crystal by up to 9.9% and shifts atoms by up to 0.28 Å."]}}